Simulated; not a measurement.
{"formula": "NaAl11O17", "space_group": "P6_3/mmc", "property": "relaxed structure and ground state", "method": {"name": "HSEsol", "program": "dft", "in_general": "The crystal is relaxed with density functional theory in a plane-wave PAW code, using HSEsol, a hybrid of PBEsol with a quarter of exact exchange at short range, with spin. DFT starts from a learned potential's guess (PET-MAD or PET-OMat) where that lies near the starting structure, and from the starting structure too where the guess goes far. A few collinear magnetic orders are tried wherever a moment survives, and the relaxation keeps the starting symmetry unless such an order lowers it. All this is at 0 K, for perfectly ordered crystals, without zero-point energy, spin–orbit coupling, a Hubbard U or long-range dispersion forces. Here r²SCAN relaxes each crystal first and searches its magnetic orders. HSEsol then relaxes it again on a coarser k-mesh, and its energy is corrected to the usual mesh by the change that r²SCAN shows between the two. In HSE06, where we tested it, that leaves an error of about 2 meV per atom in an insulator, and up to 20 in a metal. Where both functionals give a crystal no moments and a gap of over 0.15 eV, and r²SCAN shows that the coarser mesh displaces its structure, that is corrected in the same way.", "caveats": ["HSEsol keeps HSE06's screening length, which HSE06's authors chose partly by its agreement with 13 solids' measured band gaps, and this crystal may have been among them.", "Real β-alumina has extra Na and O, disordered in its conducting planes. This is the ideal NaAl₁₁O₁₇."]}, "structure": {"cell": {"a": 5.563, "c": 22.454}, "sites": [["Na", "2c", "1/3", "2/3", 0.25], ["Al", "2a", 0, 0, 0], ["Al", "4f", "1/3", "2/3", 0.525], ["Al", "4f", "1/3", "2/3", 0.6753], ["Al", "12k", 0.1674, 0.3348, 0.1065], ["O", "2d", "1/3", "2/3", 0.75], ["O", "4e", 0, 0, 0.1413], ["O", "4f", "1/3", "2/3", 0.0552], ["O", "12k", 0.157, 0.314, 0.5498], ["O", "12k", 0.4968, 0.9936, 0.1457]], "relaxed_in": "HSEsol", "starting_structure": "a calculated one from the Materials Project", "before_relaxation": {"space_group": "P6_3/mmc", "cell": {"a": 5.591, "c": 22.546}, "sites": [["Na", "2c", "1/3", "2/3", 0.25], ["Al", "2a", 0, 0, 0], ["Al", "4f", "1/3", "2/3", 0.525], ["Al", "4f", "1/3", "2/3", 0.6754], ["Al", "12k", 0.1675, 0.335, 0.1068], ["O", "2d", "1/3", "2/3", 0.75], ["O", "4e", 0, 0, 0.1415], ["O", "4f", "1/3", "2/3", 0.0554], ["O", "12k", 0.1571, 0.3142, 0.5499], ["O", "12k", 0.4968, 0.9936, 0.1459]]}}, "values": {"volume_Å3_per_atom": 10.37, "density_g_per_cm3": 3.27, "formation_energy_eV_per_atom": -3.169, "band_gap_eV": 6.54, "least_direct_gap_eV": 6.54, "magnetic_order": "none"}, "notes_on_the_results": {"notes": ["Relaxed NaAl₁₁O₁₇: space group P6_3/mmc, 58 atoms in the primitive cell, 10.37 Å³ per atom, 3.27 g/cm³", "Neighbours: Na has 9 O (6 at 2.82 and 3 at 3.21 Å). Al1 and Al4 have 6 O at 1.79 to 2.02 Å [AlO₆ octahedron, uneven bonds, angles 81 to 101°]. Al2 has 4 O (3 at 1.79 and 1 at 1.80 Å) [AlO₄ tetrahedron]. Al3 has 4 O (1 at 1.68 and 3 at 1.77 Å) [AlO₄ tetrahedron]. O1 has 2 Al at 1.68 Å (180° apart) and 3 Na at 3.21 Å. O2 has 3 Al at 1.79 Å. O3 and O4 have 4 Al at 1.79 to 2.02 Å. O5 has 3 Al (1 at 1.77 and 2 at 1.81 Å) and 1 Na at 2.82 Å. The shortest Al–Al distance is 2.77 Å and Na–Al 3.60 Å.", "Formation energy: −3.169 eV per atom, from bcc Na (space group Im-3m), fcc Al (space group Fm-3m) and O₂ molecules.", "Magnetism: no moments.", "r²SCAN had relaxed the crystal to 10.56 Å³ per atom.", "Band gap (HSEsol): 6.54 eV, direct, at Γ. On this structure r²SCAN's gap is 5.55 eV, and direct."]}, "run_times": {"this_calculation": ["The learned potential PET-MAD, first guess at the structure, which DFT may not use (58 atoms): 25 s on 4 vCPUs (AMD EPYC).", "r²SCAN single point, 2 runs (58 atoms): 6 s (16 k-points, spin-polarised) and 16 s (98 k-points) on 16 vCPUs.", "r²SCAN single point (58 atoms, 9 k-points): 12 s on 4 vCPUs (Intel Xeon).", "r²SCAN relaxation, 2 runs (58 atoms): 11 s (16 k-points, 6 steps) and 17 s (98 k-points, 2 steps) on 16 vCPUs (Intel Xeon).", "HSEsol relaxation (58 atoms, 9 k-points, 5 steps): 3.2 min on 16 vCPUs (AMD EPYC).", "r²SCAN single point with band energies (58 atoms, 16 k-points, bands at 24 k-points): 14 s on 16 vCPUs (Intel Xeon).", "r²SCAN single point with band energies (58 atoms, 16 k-points, bands at 3 k-points): 18 s on 4 vCPUs (Intel Xeon).", "HSEsol single point with band energies (58 atoms, 16 k-points, bands at 1 k-point): 76 s on 16 vCPUs (AMD EPYC).", "Together these used 92 vCPU-minutes."]}}